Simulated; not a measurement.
{"material": "amorphous Al₀.₉Sr₀.₁O₁.₄₅ on 4H-SiC", "family": "amorphous insulators on GaN and silicon carbide", "design": {"channel": "4H-SiC", "host": "Al", "guest": "Sr", "share": 0.1, "nitrogen": 0}, "what": "one cell of amorphous Al₀.₉Sr₀.₁O₁.₄₅", "formula": "Al44Sr5O71", "method": "Quenched from the melt with the learned potential PET-MAD, which also gave the vibrations, and relaxed with its cell in r²SCAN (our DFT code). The gap with vibrations is from one snapshot, so its difference from the gap at rest is noisy. A gap is at Γ. It passes over one filled level for every 20 anions, and up to as many empty ones that are spread over fewer than ten atoms. Our DFT code is version 0.2.0, and VASP is version 6.6.1, in our patched build r10. PET-MAD gives forces in two ways, as the gradient of its energy and by a quicker direct prediction, which needn't agree with it. This cell was quenched with the gradient, and the glasses in the method's own check against measurements with the direct forces. The optical permittivity is from r²SCAN in VASP.", "check_against_measurements": {"summary": "Barriers for holes were compared with 18 photoemission values from three groups, mostly of simple oxides on GaN. A change of insulator within one group's values was 0.63 eV off, against 1.03 eV for predicting no change, but among the metal oxides alone it was hardly better than predicting no change. Barriers for electrons failed the same check (1.6 eV off, no better than no change), and oxynitrides, the interface's own dipole and the other properties are unchecked.", "properties": {"barrier for holes": {"bar": "missed, with an error in a change of 0.63 eV, where 0.5 was allowed and predicting no change gives 1.03", "least_change_taken_as_resolved": "0.65 eV"}}, "failed": {"barrier for electrons": "an error in a change of 1.63 eV, against a bar of 0.50 and 1.60 for predicting no change"}}, "known_limit": "Against 12 measured cases on GaN and SiC, ten of this method's conduction edges were within about 0.8 eV, as often high as low. MgO's was about 3 eV too low, and that of an oxide of Al and Ti 1.5 eV too high. So a change in the barrier for electrons between insulators was no better than predicting none.", "caveats": ["By our own rule, a cell is partly crystallised if its cations' strongest Bragg peak is over half a perfect crystal's. Glassy ones have 0.15 to 0.4 of it, and some lie between.", "The hybrid's gaps of these glasses can miss those of real films by about 2 eV either way. Silica's is 9.9 eV against a measured 8.9 (Afanas'ev and Stesmans, 2000), and MgO's barriers on GaN are 2.3 eV for holes and 0.1 for electrons, against a measured 1.2 and 2.8 (Supardan and colleagues, 2019)."], "quench_ps": 13.8, "partly_crystallised": false, "density_g_cm3": 2.942, "optical_permittivity_zz": 2.597, "gap_ev": {"r2scan": 4.256, "hse06": 5.332, "dielectric_dependent_pbe0": 7.399, "dielectric_dependent_pbe0_with_vibrations": 7.1}, "cations": {"Al": {"anions_around": 4.182, "median_bond_angstrom": 1.782}, "Sr": {"anions_around": 6.2, "median_bond_angstrom": 2.653}}, "largest_force_left_ev_angstrom": 0.058, "structure_from_learned_potential": {"lattice_angstrom": [[11.614, 0.0, 0.0], [0.0, 11.614, 0.0], [0.0, 0.0, 11.614]], "sites_fractional": [["Al", 0.9139, 0.6346, 0.0773], ["O", 0.2638, 0.5564, 0.0291], ["Al", 0.7282, 0.4266, 0.0546], ["O", 0.1384, 0.5069, 0.738], ["O", 0.3717, 0.459, 0.2478], ["O", 0.3175, 0.2178, 0.8568], ["O", 0.299, 0.795, 0.0959], ["Al", 0.8242, 0.2313, 0.3232], ["O", 0.1082, 0.4228, 0.9236], ["Al", 0.7826, 0.1759, 0.5474], ["O", 0.7806, 0.5721, 0.6886], ["Sr", 0.5123, 0.5556, 0.9203], ["O", 0.0176, 0.2385, 0.0751], ["O", 0.5267, 0.6736, 0.1295], ["Al", 0.886, 0.5506, 0.4637], ["O", 0.5232, 0.3279, 0.7479], ["O", 0.8375, 0.6909, 0.4762], ["O", 0.6269, 0.5649, 0.3394], ["O", 0.6928, 0.0529, 0.5933], ["O", 0.8182, 0.0346, 0.7998], ["O", 0.6771, 0.6703, 0.8651], ["O", 0.6328, 0.8723, 0.7605], ["O", 0.0171, 0.7061, 0.7073], ["O", 0.8142, 0.1308, 0.212], ["O", 0.5893, 0.4502, 0.1215], ["Al", 0.3433, 0.1881, 0.0069], ["Al", 0.199, 0.6874, 0.0758], ["O", 0.9692, 0.2991, 0.3064], ["Al", 0.7565, 0.9929, 0.1025], ["Al", 0.7423, 0.9574, 0.7007], ["Al", 0.9751, 0.8521, 0.6966], ["Sr", 0.6941, 0.238, 0.8426], ["Al", 0.8781, 0.1844, 0.0852], ["O", 0.7044, 0.2296, 0.4245], ["Sr", 0.8814, 0.8642, 0.3552], ["O", 0.1969, 0.6922, 0.8538], ["Al", 0.492, 0.316, 0.6009], ["Al", 0.6305, 0.5847, 0.1861], ["O", 0.5524, 0.8056, 0.3657], ["O", 0.3476, 0.4698, 0.8369], ["O", 0.7928, 0.2933, 0.0342], ["Al", 0.5322, 0.7939, 0.6746], ["Al", 0.4764, 0.3674, 0.1843], ["O", 0.9314, 0.7181, 0.2061], ["Al", 0.4487, 0.792, 0.0942], ["O", 0.9025, 0.151, 0.4516], ["O", 0.7216, 0.9115, 0.2242], ["O", 0.5452, 0.3072, 0.3038], ["Al", 0.1953, 0.966, 0.6649], ["O", 0.8296, 0.8419, 0.6497], ["Al", 0.046, 0.6655, 0.2894], ["O", 0.9819, 0.8625, 0.8514], ["O", 0.271, 0.9347, 0.7994], ["O", 0.7772, 0.4503, 0.4902], ["Al", 0.0788, 0.5879, 0.6293], ["Al", 0.7879, 0.5592, 0.8426], ["Al", 0.7723, 0.7012, 0.6116], ["Al", 0.3571, 0.0704, 0.8033], ["Al", 0.0554, 0.3835, 0.0539], ["Al", 0.6565, 0.4103, 0.3961], ["O", 0.8896, 0.0432, 0.0317], ["O", 0.8998, 0.4232, 0.7883], ["Al", 0.2172, 0.53, 0.8743], ["Al", 0.1921, 0.7695, 0.4794], ["Al", 0.047, 0.3898, 0.7839], ["O", 0.1727, 0.6162, 0.2178], ["O", 0.7678, 0.8747, 0.9825], ["O", 0.9734, 0.5395, 0.3429], ["O", 0.9032, 0.6298, 0.9185], ["O", 0.6432, 0.0669, 0.0361], ["O", 0.5023, 0.1815, 0.5282], ["O", 0.1724, 0.6229, 0.5166], ["O", 0.539, 0.4174, 0.5024], ["O", 0.099, 0.2696, 0.7196], ["O", 0.699, 0.453, 0.9088], ["O", 0.5244, 0.8462, 0.9703], ["O", 0.9685, 0.4975, 0.578], ["O", 0.4821, 0.9051, 0.5745], ["Sr", 0.2519, 0.9645, 0.2267], ["Al", 0.562, 0.1844, 0.3868], ["O", 0.1053, 0.1173, 0.2892], ["Al", 0.044, 0.1994, 0.4022], ["Al", 0.2518, 0.4895, 0.1682], ["Al", 0.1336, 0.2099, 0.1736], ["O", 0.2931, 0.8567, 0.4009], ["O", 0.7851, 0.2812, 0.6504], ["Al", 0.5829, 0.9256, 0.2771], ["Al", 0.5181, 0.992, 0.0233], ["O", 0.1538, 0.2523, 0.483], ["O", 0.1655, 0.3651, 0.1612], ["O", 0.0595, 0.7055, 0.0271], ["O", 0.5433, 0.0438, 0.3547], ["O", 0.4029, 0.0557, 0.9589], ["O", 0.4766, 0.9279, 0.1641], ["O", 0.2662, 0.0976, 0.6574], ["O", 0.4273, 0.7316, 0.7585], ["O", 0.3353, 0.328, 0.63], ["Al", 0.9162, 0.4317, 0.2553], ["Al", 0.8777, 0.9545, 0.9114], ["O", 0.495, 0.075, 0.7434], ["O", 0.0515, 0.9566, 0.6278], ["Al", 0.0311, 0.714, 0.8739], ["O", 0.6252, 0.715, 0.5777], ["Al", 0.8374, 0.4277, 0.6441], ["O", 0.9608, 0.4814, 0.1169], ["Al", 0.5718, 0.6669, 0.439], ["Al", 0.6565, 0.8099, 0.9027], ["Al", 0.426, 0.8248, 0.4554], ["Al", 0.2045, 0.2354, 0.6216], ["O", 0.0748, 0.7826, 0.3816], ["O", 0.773, 0.3808, 0.2745], ["O", 0.7659, 0.5729, 0.1124], ["O", 0.4271, 0.291, 0.0688], ["O", 0.4263, 0.6732, 0.4814], ["Al", 0.5308, 0.0508, 0.6027], ["Sr", 0.3288, 0.4865, 0.4616], ["O", 0.2407, 0.1373, 0.1025], ["Al", 0.288, 0.7839, 0.7666], ["Al", 0.3749, 0.3367, 0.7827], ["O", 0.2349, 0.8208, 0.621]]}, "structure_after_r2scan": {"lattice_angstrom": [[11.686, -0.209, 0.142], [-0.209, 11.342, 0.154], [0.142, 0.154, 11.767]], "sites_fractional": [["Al", 0.915, 0.6389, 0.075], ["O", 0.2639, 0.5563, 0.0241], ["Al", 0.732, 0.4232, 0.0657], ["O", 0.1405, 0.5041, 0.733], ["O", 0.3667, 0.4573, 0.2457], ["O", 0.3162, 0.2163, 0.8576], ["O", 0.2978, 0.7975, 0.0905], ["Al", 0.8307, 0.2353, 0.3323], ["O", 0.1029, 0.4196, 0.9215], ["Al", 0.7773, 0.1815, 0.5507], ["O", 0.7834, 0.5738, 0.6971], ["Sr", 0.5048, 0.5286, 0.9391], ["O", 0.0147, 0.2313, 0.0823], ["O", 0.5243, 0.6699, 0.1307], ["Al", 0.8924, 0.5602, 0.464], ["O", 0.5224, 0.3316, 0.7465], ["O", 0.8488, 0.7032, 0.4789], ["O", 0.6331, 0.5675, 0.3375], ["O", 0.6913, 0.0518, 0.5955], ["O", 0.8199, 0.0395, 0.7963], ["O", 0.6574, 0.6614, 0.868], ["O", 0.6301, 0.8676, 0.7554], ["O", 0.0194, 0.7074, 0.7082], ["O", 0.83, 0.125, 0.2342], ["O", 0.5929, 0.4474, 0.1303], ["Al", 0.3393, 0.1914, 0.0075], ["Al", 0.1972, 0.6886, 0.063], ["O", 0.9752, 0.3092, 0.3143], ["Al", 0.744, 0.9663, 0.0787], ["Al", 0.744, 0.9581, 0.7013], ["Al", 0.9762, 0.8546, 0.6935], ["Sr", 0.7026, 0.2412, 0.8478], ["Al", 0.8737, 0.1744, 0.0988], ["O", 0.7042, 0.235, 0.4269], ["Sr", 0.8864, 0.8843, 0.3339], ["O", 0.193, 0.69, 0.8518], ["Al", 0.4976, 0.3204, 0.6004], ["Al", 0.6324, 0.5886, 0.1867], ["O", 0.5568, 0.7989, 0.3673], ["O", 0.3442, 0.4688, 0.835], ["O", 0.7934, 0.2874, 0.0482], ["Al", 0.5322, 0.7845, 0.6708], ["Al", 0.4724, 0.3644, 0.1893], ["O", 0.9388, 0.7298, 0.198], ["Al", 0.4452, 0.7874, 0.0956], ["O", 0.9021, 0.1616, 0.4634], ["O", 0.7167, 0.8991, 0.2099], ["O", 0.5369, 0.3014, 0.3065], ["Al", 0.1992, 0.9669, 0.6633], ["O", 0.8306, 0.8426, 0.6555], ["Al", 0.0509, 0.6785, 0.2812], ["O", 0.9841, 0.8676, 0.8464], ["O", 0.2673, 0.933, 0.7985], ["O", 0.7791, 0.4595, 0.4919], ["Al", 0.0797, 0.5901, 0.6297], ["Al", 0.7747, 0.5675, 0.8495], ["Al", 0.7738, 0.7018, 0.6093], ["Al", 0.3561, 0.069, 0.808], ["Al", 0.0514, 0.3816, 0.0545], ["Al", 0.6646, 0.4142, 0.398], ["O", 0.8796, 0.0356, 0.0321], ["O", 0.9029, 0.4047, 0.7839], ["Al", 0.2152, 0.5279, 0.8695], ["Al", 0.1931, 0.7779, 0.4753], ["Al", 0.0483, 0.3802, 0.783], ["O", 0.1709, 0.6195, 0.2087], ["O", 0.7627, 0.8648, 0.9644], ["O", 0.9755, 0.5512, 0.3411], ["O", 0.896, 0.633, 0.9173], ["O", 0.6432, 0.0626, 0.0283], ["O", 0.5059, 0.1802, 0.5328], ["O", 0.1671, 0.6279, 0.5106], ["O", 0.5439, 0.4261, 0.4991], ["O", 0.1061, 0.2606, 0.724], ["O", 0.7029, 0.4466, 0.9204], ["O", 0.5191, 0.8473, 0.9701], ["O", 0.9681, 0.5011, 0.5776], ["O", 0.4863, 0.9006, 0.5746], ["Sr", 0.2475, 0.9583, 0.2304], ["Al", 0.5633, 0.1806, 0.3906], ["O", 0.1033, 0.1198, 0.2999], ["Al", 0.0461, 0.208, 0.4089], ["Al", 0.2513, 0.4925, 0.1656], ["Al", 0.1302, 0.2084, 0.1774], ["O", 0.3051, 0.8591, 0.4008], ["O", 0.7696, 0.2865, 0.6502], ["Al", 0.5833, 0.9206, 0.2735], ["Al", 0.5117, 0.9937, 0.0233], ["O", 0.1574, 0.2648, 0.4857], ["O", 0.1616, 0.3665, 0.1577], ["O", 0.0581, 0.7039, 0.0188], ["O", 0.551, 0.0382, 0.3538], ["O", 0.3973, 0.0566, 0.964], ["O", 0.4764, 0.925, 0.1651], ["O", 0.2736, 0.1007, 0.654], ["O", 0.4229, 0.7281, 0.7569], ["O", 0.3397, 0.332, 0.6277], ["Al", 0.9214, 0.4393, 0.2575], ["Al", 0.8796, 0.9571, 0.9041], ["O", 0.4937, 0.0691, 0.7493], ["O", 0.0584, 0.9601, 0.6221], ["Al", 0.0291, 0.7141, 0.8692], ["O", 0.6275, 0.7068, 0.5776], ["Al", 0.838, 0.4303, 0.6485], ["O", 0.9613, 0.4837, 0.1162], ["Al", 0.5704, 0.655, 0.4437], ["Al", 0.6419, 0.805, 0.8953], ["Al", 0.4328, 0.822, 0.4563], ["Al", 0.208, 0.2363, 0.6211], ["O", 0.0867, 0.7986, 0.3677], ["O", 0.7784, 0.3841, 0.2781], ["O", 0.7682, 0.5778, 0.114], ["O", 0.4249, 0.2999, 0.0656], ["O", 0.4261, 0.6668, 0.4875], ["Al", 0.5313, 0.0479, 0.6108], ["Sr", 0.3181, 0.481, 0.4606], ["O", 0.2373, 0.1377, 0.1072], ["Al", 0.288, 0.7823, 0.762], ["Al", 0.3741, 0.3381, 0.7774], ["O", 0.2368, 0.8221, 0.6183]]}, "run_times": ["r²SCAN and HSE06 on the channel's crystal in our DFT code (8 atoms): 8 s on 16 vCPUs (Intel Xeon).", "melt and quench of the insulator on the channel with PET-MAD, 10 runs (295 atoms): 762 to 1,930 s each on 16 vCPUs (AMD EPYC, Intel Xeon).", "r²SCAN relaxation of the stack in our DFT code, 10 runs (391 atoms): 172 to 510 s each on 16 vCPUs (AMD EPYC, Intel Xeon).", "melt, quench and vibrations of the glass with PET-MAD, on its energy's gradient, 6 runs (120 atoms): 3,683 to 3,813 s each on 4 vCPUs (AMD EPYC).", "r²SCAN relaxation of the glass in our DFT code, 6 runs (120 atoms): 91 to 469 s each on 16 vCPUs (AMD EPYC, Intel Xeon).", "levels of the glass in our DFT code, once with HSE06 and twice with dielectric-dependent PBE0, 6 runs (120 atoms): 153 to 472 s each on 16 vCPUs (AMD EPYC, Intel Xeon)."]}